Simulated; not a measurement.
{"material": "amorphous SiO₂/largely crystalline HfO₂ with an oxide layer of 75% Sn and 25% Tc", "family": "dipole layers between amorphous silica and largely crystalline hafnia", "design": {"dopant": "Tc", "codopant": "Sn", "share": 75}, "added_cations_1e14_per_cm2": {"Sn": 5.44, "Tc": 1.81}, "method": "Learned potentials made this structure. NEP89 quenched the two films, and PET-MAD relaxed them, and then, with every mass set to 25 u, melted the middle of the stack at 5000 K, held it at 3200 K for 4.5 ps, cooled it to 1400 K in 9 ps and then to 100 K, and relaxed it. r²SCAN at 500 eV (PAW, Γ point, dipole correction) then relaxed it for up to 12 steps, towards 0.12 eV/Å. Atoms tagged 0 stayed where the potentials put them, and those tagged 2 moved as one body. The undoped stacks' and crystalline oxides' values were calculated beforehand in the DFT code, with the same PAW files. A threshold shift is the vacuum step of a blank, which is the same stack with a layer of HfO₂, less this stack's. In trials with Tc alone, no chain of bonds joined the silica to the hafnia in 8 of 11 cells. The shift of such a cell is that of two separate faces with the oxide between them, and not of a bonded gate stack.", "check_against_measurements": "This method missed its check: for six elements, differences between mean shifts were 0.32 V off, where 0.25 was allowed and predicting no change gives 0.44. That supports a large change's direction, and not its size. The other quantities are unchecked. No measured shift was compared for Sn. No measured shift was compared for Tc.", "limits": "There is no silicon channel, gate metal or fixed charge, and the layer was put at the interface by hand. The potentials have no explicit long-range electrostatics. PET-MAD's energies favour large dipoles more than r²SCAN's do, so it probably exaggerates differences between layers. The slab's free faces can set its gap. The melt's height is fixed by an assumed volume for each oxide, which the added thickness mostly repeats.", "note": "This is one small glass. Its step scatters from glass to glass by 0.6 to 1.2 V, depending on the layer, so only the mean of many is a prediction. A state's shares are as the DFT code divides it among the atoms, and another division would give other shares.", "zero_of_the_shifts": "The blank only adds HfO₂ to HfO₂, which should shift nothing, yet its vacuum step lies 0.26 ± 0.05 V from that of the stack with no layer, for an unknown cause. So the zero of these shifts is unsure by about that much, and those from the blank were mostly more negative than the measured ones.", "threshold_shift_of_all_cells_V": {"mean": 0.016, "standard_error": 0.079, "cells": 110, "mean_from_the_stack_with_no_layer": 0.303}, "r2SCAN": {"vacuum_step_hafnia_less_silica_eV": -0.905, "slab_gap_eV": 1.05, "highest_filled_state_shares": {"O": 0.94, "Si": 0.0, "Hf": 0.05, "Sn": 0.0, "Tc": 0.0}, "lowest_empty_state_shares": {"O": 0.5, "Si": 0.01, "Hf": 0.01, "Sn": 0.0, "Tc": 0.48}, "threshold_shift_V": 0.171, "largest_force_left_eV_per_angstrom": 1.591, "dopants": {"Sn": {"effective_coordination_number": 4.73, "oxygen_bond_angstrom": 2.035, "share_of_its_oxygens_on_Si": 0.19, "share_of_its_oxygens_on_Hf": 0.73}, "Tc": {"effective_coordination_number": 3.88, "oxygen_bond_angstrom": 1.719, "share_of_its_oxygens_on_Si": 0.12, "share_of_its_oxygens_on_Hf": 0.38}}, "Si_O_Si_bridges": 45, "oxygens_on_one_Si": 6, "O_O_bonds": 0}, "structure_from_the_learned_potentials": {"cell_angstrom": [10.5, 10.5, 30.0], "elements": "O O Si O O O O O O O Si O O O Si Si O O Si Si O O Si Si O O Si O Si Si O Si Si Si Si Si O Si Si O Si O Si O O O O O Si O O O O O O Si O O O O O O O Si O O Si O O O O O O Hf Hf Hf O O O Hf O O O O O Hf O O O Hf Hf Hf O O O Hf O O O O O Hf O O O O O O O Hf O O O O Hf O Hf O O Hf Hf O O O Hf O O O O O Hf O Hf Hf Hf Hf O Hf O O O Hf O Hf O Sn Sn Sn O O Sn O O O O O Tc O Sn O O O Sn Tc O O O O O O O", "tags": "101000101101001011110110100000111000111111111010111100001000001000010111221122212111221111121222212112122121221211111212211122222221111211122221111111111111111111111111111", "positions_angstrom": [[8.294, 8.911, 9.918], [10.096, 2.97, 6.054], [0.992, 9.367, 11.091], [10.276, 7.886, 8.177], [8.275, 9.634, 7.533], [0.673, 5.413, 7.295], [8.229, 4.639, 10.422], [6.567, 9.819, 5.388], [1.274, 6.358, 9.746], [1.05, 0.074, 12.161], [7.968, 6.648, 6.402], [9.515, 0.073, 17.113], [10.433, 0.871, 7.598], [6.603, 4.826, 8.395], [6.304, 7.254, 12.021], [10.237, 1.318, 6.043], [5.053, 3.749, 13.149], [9.963, 1.642, 13.472], [8.672, 1.62, 12.411], [1.805, 5.002, 10.454], [8.426, 7.992, 5.547], [3.577, 2.602, 11.161], [5.974, 2.676, 14.025], [3.906, 7.888, 7.953], [2.323, 8.478, 11.174], [9.047, 0.356, 5.419], [1.273, 0.52, 8.429], [5.052, 3.951, 6.573], [8.095, 9.594, 5.921], [8.754, 8.41, 8.485], [5.495, 4.238, 10.677], [3.862, 8.888, 10.907], [3.114, 2.682, 9.602], [2.573, 0.771, 5.889], [4.541, 2.48, 7.024], [5.128, 10.182, 6.054], [4.027, 10.41, 11.448], [0.708, 0.582, 13.653], [8.639, 9.058, 11.481], [7.648, 8.11, 12.305], [6.724, 5.038, 9.998], [4.894, 8.023, 11.782], [4.295, 3.964, 11.73], [2.558, 4.168, 9.283], [3.012, 5.039, 11.622], [2.347, 10.496, 7.325], [7.264, 2.175, 13.084], [4.578, 6.407, 7.804], [9.508, 3.692, 10.138], [0.411, 4.209, 10.819], [6.556, 6.516, 10.615], [9.113, 2.35, 11.004], [7.896, 7.128, 7.972], [5.435, 1.147, 6.736], [3.135, 2.264, 6.228], [9.962, 4.317, 7.016], [8.46, 0.063, 12.012], [4.354, 2.448, 8.63], [2.32, 7.533, 7.714], [6.473, 6.124, 6.045], [8.878, 5.3, 6.292], [1.109, 0.936, 5.208], [4.17, 8.621, 9.359], [0.96, 6.769, 8.189], [9.624, 3.639, 8.463], [4.681, 8.892, 6.939], [5.628, 5.337, 7.196], [1.875, 1.719, 9.292], [3.78, 10.468, 5.13], [10.177, 8.541, 11.554], [0.126, 9.909, 14.697], [0.862, 9.938, 9.574], [5.756, 5.734, 22.86], [7.01, 2.232, 24.441], [3.114, 1.691, 16.038], [6.086, 5.818, 20.593], [8.479, 5.736, 23.046], [5.756, 2.233, 22.859], [5.718, 0.483, 24.816], [0.592, 5.549, 20.778], [5.717, 7.489, 24.815], [4.567, 3.841, 21.191], [4.787, 9.148, 19.041], [10.067, 4.684, 16.698], [0.464, 3.985, 24.808], [9.595, 7.485, 23.334], [4.707, 1.614, 14.375], [9.906, 7.416, 21.25], [1.616, 4.637, 18.429], [3.4, 3.849, 19.466], [6.138, 2.4, 20.75], [7.013, 9.231, 24.441], [7.24, 7.67, 21.061], [3.231, 2.235, 23.055], [5.759, 9.23, 22.858], [9.593, 3.984, 23.333], [0.464, 0.484, 24.808], [7.413, 9.305, 18.824], [8.48, 9.234, 23.047], [2.173, 2.16, 19.181], [7.134, 0.518, 20.823], [4.343, 7.487, 23.346], [4.798, 2.232, 19.203], [8.16, 7.483, 24.864], [2.905, 3.985, 24.868], [1.976, 4.028, 20.922], [5.717, 3.987, 24.816], [9.824, 9.371, 19.576], [8.158, 3.985, 24.86], [1.756, 9.233, 24.441], [9.94, 3.947, 21.231], [0.463, 7.484, 24.808], [7.071, 4.086, 20.755], [2.406, 7.036, 17.662], [5.998, 9.26, 20.801], [4.539, 0.352, 21.144], [0.722, 2.246, 20.788], [0.507, 5.729, 22.852], [5.524, 7.718, 16.464], [1.757, 5.732, 24.44], [7.012, 5.735, 24.441], [6.056, 0.556, 16.56], [4.401, 5.652, 19.293], [0.253, 7.368, 15.427], [9.594, 0.485, 23.335], [3.228, 9.237, 23.055], [2.904, 0.485, 24.87], [3.229, 5.736, 23.054], [0.503, 2.232, 22.853], [8.16, 0.483, 24.863], [4.345, 0.485, 23.347], [9.687, 0.847, 21.208], [8.612, 7.566, 19.526], [3.268, 0.46, 19.474], [8.684, 0.591, 19.472], [4.345, 3.987, 23.344], [1.755, 0.445, 20.997], [3.384, 7.49, 19.302], [4.659, 7.578, 21.133], [0.505, 9.23, 22.853], [8.477, 2.234, 23.047], [1.758, 2.234, 24.44], [2.903, 7.485, 24.869], [0.616, 6.274, 17.349], [7.195, 6.289, 19.006], [5.994, 2.403, 17.278], [5.96, 9.354, 17.413], [0.419, 3.203, 17.615], [9.681, 7.989, 17.398], [1.938, 7.168, 20.695], [4.057, 10.44, 13.43], [3.306, 8.749, 14.284], [9.826, 5.261, 13.633], [2.239, 9.228, 19.301], [10.119, 6.205, 19.1], [10.065, 2.118, 19.024], [9.604, 9.212, 16.081], [3.399, 0.373, 17.39], [5.091, 7.918, 14.548], [6.548, 3.137, 15.464], [5.827, 9.63, 13.912], [8.05, 9.025, 15.489], [0.884, 9.054, 20.805], [0.671, 6.105, 14.176], [7.333, 2.059, 18.705], [1.241, 2.127, 16.261], [2.237, 0.932, 14.166], [5.97, 6.517, 13.446], [1.424, 6.775, 12.845], [4.132, 3.153, 16.949], [1.782, 5.112, 15.011]]}, "structure_after_r2SCAN": {"cell_angstrom": [10.5, 10.5, 30.0], "elements": "O O Si O O O O O O O Si O O O Si Si O O Si Si O O Si Si O O Si O Si Si O Si Si Si Si Si O Si Si O Si O Si O O O O O Si O O O O O O Si O O O O O O O Si O O Si O O O O O O Hf Hf Hf O O O Hf O O O O O Hf O O O Hf Hf Hf O O O Hf O O O O O Hf O O O O O O O Hf O O O O Hf O Hf O O Hf Hf O O O Hf O O O O O Hf O Hf Hf Hf Hf O Hf O O O Hf O Hf O Sn Sn Sn O O Sn O O O O O Tc O Sn O O O Sn Tc O O O O O O O", "tags": "101000101101001011110110100000111000111111111010111100001000001000010111221122212111221111121222212112122121221211111212211122222221111211122221111111111111111111111111111", "positions_angstrom": [[8.325, 8.879, 9.942], [10.096, 2.97, 6.054], [1.014, 9.397, 11.063], [10.276, 7.886, 8.177], [8.275, 9.634, 7.533], [0.673, 5.413, 7.295], [8.285, 4.741, 10.4], [6.567, 9.819, 5.388], [1.224, 6.377, 9.742], [1.095, 0.239, 11.957], [7.968, 6.648, 6.402], [9.277, 0.768, 16.719], [10.433, 0.871, 7.598], [6.603, 4.826, 8.395], [6.284, 7.315, 12.129], [10.237, 1.318, 6.043], [5.116, 4.028, 13.006], [9.967, 1.792, 13.28], [8.641, 1.696, 12.274], [1.772, 5.056, 10.496], [8.426, 7.992, 5.547], [3.557, 2.67, 11.156], [6.058, 2.977, 13.848], [3.906, 7.888, 7.953], [2.347, 8.518, 11.235], [9.047, 0.356, 5.419], [1.273, 0.52, 8.429], [5.052, 3.951, 6.573], [8.095, 9.594, 5.921], [8.754, 8.41, 8.485], [5.553, 4.116, 10.543], [3.877, 8.955, 10.912], [3.093, 2.717, 9.584], [2.573, 0.771, 5.889], [4.541, 2.48, 7.024], [5.128, 10.182, 6.054], [4.077, 10.506, 11.371], [0.821, 0.899, 13.381], [8.649, 9.088, 11.503], [7.649, 8.157, 12.35], [6.75, 5.052, 9.999], [4.965, 8.214, 11.843], [4.329, 4.05, 11.598], [2.523, 4.2, 9.294], [3.12, 5.164, 11.507], [2.347, 10.496, 7.325], [7.278, 2.314, 12.953], [4.578, 6.407, 7.804], [9.513, 3.721, 10.099], [0.435, 4.12, 10.781], [6.458, 6.448, 10.785], [9.037, 2.349, 10.846], [7.896, 7.128, 7.972], [5.435, 1.147, 6.736], [3.135, 2.264, 6.228], [9.962, 4.317, 7.016], [8.417, 0.114, 11.984], [4.354, 2.448, 8.63], [2.32, 7.533, 7.714], [6.473, 6.124, 6.045], [8.878, 5.3, 6.292], [1.109, 0.936, 5.208], [4.168, 8.584, 9.384], [0.96, 6.769, 8.189], [9.624, 3.639, 8.463], [4.681, 8.892, 6.939], [5.628, 5.337, 7.196], [1.878, 1.711, 9.3], [3.78, 10.468, 5.13], [10.204, 8.636, 11.636], [0.419, 10.249, 14.54], [0.886, 9.882, 9.524], [5.501, 6.347, 22.391], [6.756, 2.845, 23.973], [3.085, 2.381, 15.564], [5.81, 6.407, 20.178], [8.224, 6.349, 22.578], [5.501, 2.846, 22.39], [5.464, 1.096, 24.347], [0.297, 6.194, 20.327], [5.462, 8.102, 24.347], [4.321, 4.453, 20.689], [4.522, 9.858, 18.646], [10.077, 4.884, 16.081], [0.209, 4.598, 24.339], [9.34, 8.097, 22.866], [4.801, 1.907, 14.193], [9.638, 8.002, 20.766], [1.637, 5.05, 17.61], [3.253, 4.451, 18.895], [5.964, 3.047, 20.344], [6.758, 9.844, 23.973], [6.985, 8.224, 20.64], [2.976, 2.848, 22.587], [5.504, 9.842, 22.389], [9.338, 4.597, 22.865], [0.21, 1.097, 24.34], [7.109, 9.796, 18.416], [8.226, 9.846, 22.579], [1.998, 2.713, 18.651], [6.881, 1.099, 20.366], [4.088, 8.1, 22.877], [4.624, 2.779, 18.768], [7.905, 8.095, 24.396], [2.65, 4.597, 24.399], [1.691, 4.7, 20.217], [5.462, 4.6, 24.348], [9.584, 9.917, 19.05], [7.903, 4.597, 24.391], [1.5, 9.846, 23.972], [9.714, 4.546, 20.76], [0.208, 8.097, 24.34], [6.846, 4.744, 20.507], [2.165, 7.587, 17.195], [5.776, 9.849, 20.325], [4.279, 0.958, 20.716], [0.479, 2.856, 20.325], [0.252, 6.341, 22.383], [4.968, 8.227, 16.517], [1.502, 6.345, 23.971], [6.757, 6.347, 23.972], [6.591, 1.191, 16.492], [4.158, 6.27, 18.805], [0.412, 6.904, 14.793], [9.339, 1.098, 22.867], [2.973, 9.85, 22.587], [2.649, 1.098, 24.402], [2.974, 6.349, 22.585], [0.248, 2.845, 22.385], [7.905, 1.096, 24.394], [4.09, 1.098, 22.878], [9.455, 1.413, 20.722], [8.294, 8.123, 19.102], [3.092, 1.034, 19.07], [8.407, 1.154, 19.01], [4.09, 4.6, 22.876], [1.541, 1.041, 20.518], [3.187, 8.132, 18.784], [4.402, 8.18, 20.648], [0.25, 9.842, 22.385], [8.222, 2.846, 22.578], [1.502, 2.847, 23.971], [2.648, 8.097, 24.4], [0.514, 6.62, 16.848], [6.983, 6.764, 18.599], [5.914, 2.988, 17.001], [5.537, 10.118, 16.856], [0.417, 3.477, 17.133], [9.808, 8.553, 16.648], [1.679, 7.825, 20.161], [4.054, 10.691, 13.338], [3.094, 8.992, 13.95], [9.456, 4.644, 13.534], [2.006, 9.886, 18.741], [9.904, 6.751, 18.546], [9.881, 2.632, 18.574], [9.562, 9.96, 15.688], [3.722, 0.935, 16.748], [4.728, 8.042, 14.561], [6.593, 3.628, 15.209], [5.594, 9.861, 14.39], [8.167, 9.724, 14.84], [0.64, 9.672, 20.287], [0.475, 5.336, 13.866], [7.2, 2.883, 18.503], [1.186, 2.129, 16.002], [2.34, 1.378, 13.784], [5.865, 6.725, 13.604], [0.947, 5.942, 12.346], [4.074, 3.799, 16.544], [1.731, 4.221, 14.315]]}, "run_times": ["melt and quench of 2 cells with the learned potential PET-MAD, 64 runs (171 atoms): 4,347 to 7,940 s each on 4 vCPUs (AMD EPYC).", "r²SCAN relaxation, 126 runs (171 atoms): 133 to 1,594 s each on 16 vCPUs (AMD EPYC, Intel Xeon).", "HSE06 single point, 4 runs (171 atoms): 742 to 1,314 s each on 16 vCPUs (AMD EPYC)."]}